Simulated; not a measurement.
{"reaction": "SiCl2(PMe3) → SiCl2 + PMe3", "what": "Loss of PMe3 from dichloro(trimethylphosphine)silicon as a neutral molecule, in the gas", "ligands": {"PMe3": "trimethylphosphine"}, "about": "Each species is calculated as one uncharged molecule in vacuum, in its lowest form found, whatever its form in a real solid, liquid or vapour. Molecules are chosen to fill series, and some have never been made.", "series": ["Loss of PMe3 from MCl2(PMe3) as a neutral molecule, in the gas", "Loss of L from SiCl2L as a neutral molecule, in the gas"], "method": {"program": "The DFT code, in Gaussian basis sets, with all electrons and scalar relativity (X2C).", "structures": "Shapes, conformers and spins were searched with the learned potential OrbMol-v2. The lowest few of each spin were then relaxed in PBE0-D3(BJ), which also gave the harmonic vibrations. That used x2c-TZVPPall on C and H, and the energies' basis on other atoms.", "energies": "Single points on those structures, each with a search for lower electronic states, in x2c-TZVPPall (quadruple zeta from K on) with added diffuse functions, and with no counterpoise correction. Open shells are unrestricted, and so is a singlet where that lowers it. Each species has the spin that is lowest in ωB97M-V, which is the main method. ωB97M(2) is a double hybrid.", "CCSD(T)": "On restricted Hartree–Fock orbitals, in x2c-TZVPPall, plus MP2's change on going to x2c-QZVPPall with added diffuse functions. Hf to Hg instead have cc-pwCVTZ-PP and cc-pwCVQZ-PP, with core potentials. The valence is correlated, with any shells just under it, and the rest is frozen. It isn't extrapolated to a complete basis.", "thermal_terms": "An ideal gas at 1 bar, of rigid rotors with PBE0-D3(BJ)'s unscaled harmonic vibrations. The entropy of modes under about 100 cm⁻¹ is damped by Grimme's formula. Only one conformer counts, so entropies and free energies of floppy molecules are rough. All the methods share these terms, and the spin–orbit shift.", "charges_and_bond_orders": "Intrinsic charges and spin populations come from the DFT code's own form of intrinsic atomic orbitals, and bond orders are Wiberg–Mayer indices in similar orbitals.", "spin_orbit_coupling": "Only degenerate radicals' first-order lowering is counted, from their PBE0 orbitals, or for a free atom from the DFT code's built-in PBE atom."}, "check_against_measurements": "This reaction counts as unchecked, as the check had too few cases like it. On 25 measured binding enthalpies of neutral ligands (mostly CO on transition metals, and amines and ethers on group 13), ωB97M-V is off by a mean of 13 kJ/mol (12%), and misses the marks that were set beforehand.", "check_of_the_search": "Of 139 random reactions that were searched again, with 2.5 times the effort and other random starts, 0 of 263 species and 2 of 32 saddles came out over 4 kJ/mol lower. The largest fall in a barrier was 41 kJ/mol (13%). The reaction enthalpies moved by a mean of 0.1 kJ/mol (0.04%). That leaves out 1 whose repeat hadn't ended.", "products_less_reactants": {"enthalpy_at_298_K_kJ_per_mol": {"ωB97M-V": 100.3, "PBE0-D3(BJ)": 125.2, "r²SCAN-D4": 119.3, "ωB97M(2)": 102.0, "CCSD(T)": 100.0}, "agreement": "The 5 values agree on its sign. They span 25 kJ/mol, or 25% of ωB97M-V's.", "its_parts_kJ_per_mol": {"ωB97M-V electronic energy": 107.6, "spin–orbit shift": 0.0, "PBE0-D3(BJ) zero-point energy": -6.5, "heating to 298 K": -0.9}, "PBE0-D3(BJ)_entropy_at_298_K_J_per_mol_K": 157, "ωB97M-V_Gibbs_energy_at_1_bar_kJ_per_mol": {"298 K": 54, "500 K": 20, "700 K": -12}, "D3(BJ)_dispersion's_part_of_PBE0's_value_kJ_per_mol": 21.7}, "the_broken_bond_in_PBE0-D3(BJ)": {"ligand": "PMe3", "distances_Å": {"Si–P": 2.363}, "bond_order": 0.77, "relaxed_force_constant_N_per_m": 106, "ligand's_intrinsic_charge_e": 0.51, "ligand's_Bader_charge_e": 0.14, "electronic_energy_to_part_the_unrelaxed_fragments_kJ_per_mol": 161, "their_relaxation_afterwards_kJ_per_mol": {"the rest": -10, "the ligand": -19}}, "ceilings_on_the_rate": {"method": "A rough ceiling, as no path was searched: the equilibrium constant, times the rate at which the two products would rejoin if every collision of hard spheres 5 Å across did so, and at most kT/h. A barrier to rejoining, a change of spin or the need to line up makes the real rate lower, perhaps by powers of ten. It's the forward rate alone, in the high-pressure limit, so a small molecule at a reactor's pressure can be far slower, and a surface far faster. The rates aren't checked against measurements, and an error of 10 kJ/mol changes one 8-fold at 300 °C. The methods share their entropies, whose error can be tenfold too, and isn't in the spread.", "200 °C": {"log10_of_the_rate_per_s": {"ωB97M-V": 7.0, "PBE0-D3(BJ)": 4.3, "r²SCAN-D4": 4.9, "ωB97M(2)": 6.8, "CCSD(T)": 7.1}, "spread_across_methods_in_powers_of_ten": 2.8, "in_ωB97M-V": {"set_by": "the products' parting", "ΔH_kJ_per_mol": 98, "log10_of_the_prefactor_of_exp(−ΔH/RT)_per_s": 17.8}}, "300 °C": {"log10_of_the_rate_per_s": {"ωB97M-V": 8.9, "PBE0-D3(BJ)": 6.7, "r²SCAN-D4": 7.2, "ωB97M(2)": 8.8, "CCSD(T)": 9.0}, "spread_across_methods_in_powers_of_ten": 2.3, "in_ωB97M-V": {"set_by": "the products' parting", "ΔH_kJ_per_mol": 96, "log10_of_the_prefactor_of_exp(−ΔH/RT)_per_s": 17.7}}, "400 °C": {"log10_of_the_rate_per_s": {"ωB97M-V": 10.3, "PBE0-D3(BJ)": 8.3, "r²SCAN-D4": 8.8, "ωB97M(2)": 10.2, "CCSD(T)": 10.3}, "spread_across_methods_in_powers_of_ten": 2.0, "in_ωB97M-V": {"set_by": "the products' parting", "ΔH_kJ_per_mol": 95, "log10_of_the_prefactor_of_exp(−ΔH/RT)_per_s": 17.6}}}, "species": [{"species": "SiCl2(PMe3)", "name": "dichloro(trimethylphosphine)silicon", "formula": "C3H9Cl2PSi", "spin": "singlet", "starts_relaxed": {"by the learned potential": 40, "by DFT, until clearly higher": 1}, "in_PBE0-D3(BJ)": {"bonds_to_the_centre": [{"ligand": "Cl", "count": 2, "distances_Å": {"Si–Cl": 2.164}, "bond_order": 0.82, "relaxed_force_constant_N_per_m": 165, "ligand's_intrinsic_charge_e": -0.4}, {"ligand": "PMe3", "count": 1, "distances_Å": {"Si–P": 2.363}, "bond_order": 0.77, "relaxed_force_constant_N_per_m": 106, "ligand's_intrinsic_charge_e": 0.51}], "angles_degrees": {"Cl–Si–Cl": [101], "Cl–Si–P": [89]}, "centre's_charge_e": {"intrinsic": 0.29, "Bader": 1.41}, "dipole_moment_D": 6.74, "highest_filled_level_eV": -5.93, "orbital_gap_eV": 5.34, "zero_point_energy_kJ_per_mol": 309.2, "entropy_at_298_K_J_per_mol_K": 441, "strongest_harmonic_infrared_bands_[cm⁻¹,km/mol]": [[432, 106], [444, 46], [967, 58], [977, 110], [1310, 39]], "atoms_Å": "Si 0.000 0.000 0.000; Cl 0.524 2.032 -0.528; Cl -0.975 0.304 1.908; C -1.891 0.411 -2.859; P -2.088 0.313 -1.063; C -3.190 -1.086 -0.748; C -3.002 1.793 -0.577; H -1.256 1.266 -3.091; H -2.854 0.522 -3.359; H -1.398 -0.493 -3.218; H -3.359 -1.157 0.327; H -4.144 -0.965 -1.262; H -2.710 -2.006 -1.084; H -2.386 2.666 -0.792; H -3.950 1.861 -1.111; H -3.179 1.752 0.498"}}, {"species": "SiCl2", "name": "silicon dichloride", "formula": "Cl2Si", "spin": "singlet", "spins_tried": ["singlet", "triplet"], "starts_relaxed": {"by the learned potential": 14, "by DFT, until clearly higher": 6}, "in_PBE0-D3(BJ)": {"bonds_to_the_centre": [{"ligand": "Cl", "count": 2, "distances_Å": {"Si–Cl": 2.078}, "bond_order": 1.06, "relaxed_force_constant_N_per_m": 239, "ligand's_intrinsic_charge_e": -0.29}], "angles_degrees": {"Cl–Si–Cl": [101]}, "centre's_charge_e": {"intrinsic": 0.58, "Bader": 1.5}, "dipole_moment_D": 0.9, "highest_filled_level_eV": -7.79, "orbital_gap_eV": 4.89, "zero_point_energy_kJ_per_mol": 7.3, "entropy_at_298_K_J_per_mol_K": 282, "strongest_harmonic_infrared_bands_[cm⁻¹,km/mol]": [[196, 2], [512, 273]], "atoms_Å": "Si 0.000 0.000 0.000; Cl -1.897 -0.780 0.335; Cl 0.814 -1.434 -1.265"}}, {"species": "PMe3", "name": "trimethylphosphine", "formula": "C3H9P", "smiles": "CP(C)C", "spin": "singlet"}], "run_times": ["search over shapes, conformers and spins, with the learned potential OrbMol-v2, 3 runs (3 to 16 atoms): 11 to 72 s each on 4 vCPUs (AMD EPYC).", "PBE0-D3(BJ) relaxations and vibrations, in the DFT code (16 atoms): 126 s on 8 vCPUs (AMD EPYC).", "single points in four functionals, with PBE0's charges and bond orders, in the DFT code (16 atoms): 63 s on 8 vCPUs (AMD EPYC).", "PBE0-D3(BJ) relaxations and vibrations, in the DFT code, 2 runs (3 to 13 atoms): 23 to 36 s each on 4 vCPUs (AMD EPYC).", "single points in four functionals, with PBE0's charges and bond orders, in the DFT code, 2 runs (3 to 13 atoms): 12 to 56 s each on 4 vCPUs (AMD EPYC).", "CCSD(T) in a triple-zeta basis, and MP2 in a quadruple-zeta one, in the DFT code, 2 runs (13 to 16 atoms): 18 to 246 s each on 16 vCPUs (AMD EPYC).", "CCSD(T) in a triple-zeta basis, and MP2 in a quadruple-zeta one, in the DFT code (3 atoms): 5 s on 4 vCPUs (AMD EPYC).", "PBE0-D3(BJ) single points of the two unrelaxed fragments, in the DFT code (3 atoms): 8 s on 4 vCPUs (AMD EPYC)."]}